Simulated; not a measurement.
{"formula": "Cu3(OH)2F4", "space_group": "P2_1/c", "property": "phonon spectrum", "method": {"name": "harmonic phonons by finite displacements in r²SCAN", "program": "The DFT code for the forces and phonopy 4.13 for the interpolation, with our own scripts for the force constants and sums", "known_error": "In our tests of r²SCAN on magnetic insulators, mostly with a U, the highest optical frequency at Γ, without any longitudinal shift, was typically 1% from the measured one and at worst 35% (17 crystals), and the entropy, which lacks the spins' part, up to 22% too low (4)."}, "notes": ["The force constants are from frozen waves at 8 distinct wavevectors, on a superlattice that is at least 9 Å across.", "The LO–TO splitting is from Born charges and ε∞ found by perturbation theory with PBEsol+U, on the crystal as relaxed in PBEsol+U, with a U of 7 eV on Cu, so the longitudinal modes and the highest frequency are less sure than the rest.", "The optical frequencies at Γ are without the shift of the longitudinal modes.", "On a superlattice under 10 Å across the displacements may be off by 5% or more, since it has few of the long waves on which they rest.", "The sums over the modes are given whether or not the crystal survives to each temperature, and leave out anharmonicity, thermal expansion and the spins' part.", "The forces are those of its calculated ferrimagnetic order at 0 K.", "An instability between the calculated wavevectors could be missed, as could a weak one to a uniform strain.", "The Debye temperature is that of a Debye spectrum with the same mean frequency, and can lie far from the usual one, which rests on the sound waves.", "The dispersion's lines are in the reciprocal axes of the conventional cell, and run from Γ up to the wave that doubles the primitive cell. A point with * is interpolated, which is least sure for the lowest branches, and can make a real mode imaginary. At ζ = 0 the longitudinal modes have their shift for that direction. On a superlattice under 10 Å across, a low mode with * can be off by half or more, as one was in our test of HfVGe.", "Wavevectors q are in the reciprocal axes of the conventional cell.", "The remaining notes are on the crystal's structure and ground state.", "r²SCAN can choose the wrong magnetic order, or give one to a crystal that really has none."], "caution": "The crystal's structure or ground state is in some doubt; see the notes after the results.", "values": {"has_imaginary_modes": false, "highest_frequency_cm-1": 3413, "optical_frequencies_at_gamma_cm-1": [78, 96, 102, 110, 113, 122, 132, 134, 148, 149, 150, 155, 162, 175, 178, 187, 193, 196, 200, 201, 204, 212, 227, 233, 236, 246, 257, 285, 292, 317, 327, 345, 348, 389, 401, 401, 413, 432, 451, 463, 465, 471, 475, 477, 484, 496, 503, 504, 519, 525, 544, 941, 941, 942, 965, 995, 996, 1049, 1051, 3332, 3334, 3338, 3340], "highest_longitudinal_frequency_at_gamma_cm-1": 3413, "frequencies_at_zone_boundary_cm-1": {"q = (0, 0, 1/2)": [50, 50, 57, 57, 104, 104, 110, 110, 130, 130, 141, 141, 153, 153, 162, 162, 172, 172, 180, 180, 191, 191, 208, 208, 222, 222, 236, 236, 251, 251, 285, 285, 336, 336, 362, 362, 373, 373, 405, 405, 452, 452, 467, 467, 480, 480, 482, 482, 503, 503, 516, 516, 543, 543, 941, 941, 963, 963, 996, 996, 1050, 1050, 3334, 3334, 3342, 3342], "q = (1/2, 0, 1/2)": [68, 68, 74, 74, 96, 96, 113, 113, 126, 126, 139, 139, 147, 147, 161, 161, 165, 165, 185, 185, 193, 193, 209, 209, 216, 216, 235, 235, 257, 257, 291, 291, 333, 333, 344, 344, 396, 396, 420, 420, 437, 437, 458, 458, 475, 475, 487, 487, 505, 505, 514, 514, 537, 537, 938, 938, 949, 949, 1006, 1006, 1054, 1054, 3334, 3334, 3339, 3339], "q = (0, 1/2, 0)": [70, 70, 84, 84, 108, 108, 120, 120, 134, 134, 136, 136, 143, 143, 162, 162, 165, 165, 178, 178, 194, 194, 204, 204, 224, 224, 236, 236, 266, 266, 282, 282, 325, 325, 371, 371, 384, 384, 415, 415, 441, 441, 462, 462, 473, 473, 487, 487, 496, 496, 514, 514, 537, 537, 938, 938, 959, 959, 988, 988, 1060, 1060, 3334, 3334, 3367, 3367], "q = (0, 1/2, 1/2)": [71, 71, 74, 74, 106, 106, 111, 111, 137, 137, 137, 137, 155, 155, 155, 155, 173, 173, 187, 187, 187, 187, 209, 209, 216, 216, 251, 251, 254, 254, 289, 289, 332, 332, 340, 340, 400, 400, 406, 406, 456, 456, 460, 460, 473, 473, 487, 487, 497, 497, 512, 512, 534, 534, 938, 938, 961, 961, 988, 988, 1059, 1059, 3334, 3334, 3365, 3365], "q = (1/2, 0, 0)": [72, 83, 90, 98, 98, 100, 100, 116, 124, 127, 133, 138, 141, 144, 148, 170, 173, 173, 177, 180, 186, 197, 199, 201, 218, 223, 235, 242, 253, 259, 270, 298, 346, 350, 354, 370, 370, 382, 405, 411, 428, 438, 464, 467, 470, 484, 484, 491, 506, 508, 514, 520, 529, 541, 938, 941, 947, 950, 1002, 1010, 1050, 1057, 3330, 3335, 3338, 3340], "q = (1/2, 1/2, 0)": [80, 80, 89, 89, 102, 102, 113, 113, 131, 131, 137, 137, 148, 148, 158, 158, 166, 166, 183, 183, 191, 191, 200, 200, 209, 209, 247, 247, 257, 257, 294, 294, 325, 325, 346, 346, 405, 405, 418, 418, 432, 432, 456, 456, 481, 481, 486, 486, 508, 508, 512, 512, 529, 529, 942, 942, 950, 950, 1017, 1017, 1045, 1045, 3338, 3338, 3350, 3350], "q = (1/2, 1/2, 1/2)": [81, 81, 86, 86, 110, 110, 116, 116, 135, 135, 141, 141, 148, 148, 150, 150, 158, 158, 185, 185, 190, 190, 204, 204, 210, 210, 231, 231, 270, 270, 276, 276, 338, 338, 372, 372, 372, 372, 423, 423, 446, 446, 446, 446, 479, 479, 483, 483, 512, 512, 513, 513, 529, 529, 942, 942, 950, 950, 1018, 1018, 1044, 1044, 3338, 3338, 3350, 3350]}, "dispersion_cm-1": {"(ζ, 0, 0)": {"ζ = 0": [0, 0, 0, 78, 96, 102, 110, 113, 122, 133, 134, 148, 149, 155, 162, 173, 175, 178, 187, 193, 200, 200, 202, 204, 212, 233, 236, 241, 246, 257, 285, 292, 317, 330, 345, 348, 389, 401, 403, 413, 432, 459, 463, 465, 471, 477, 484, 486, 503, 504, 517, 525, 540, 544, 941, 942, 943, 965, 995, 1008, 1049, 1051, 3332, 3333, 3338, 3340], "ζ = 1/4*": [45, 54, 73, 89, 90, 100, 114, 114, 121, 122, 129, 144, 149, 151, 163, 170, 173, 176, 184, 187, 192, 194, 198, 213, 218, 221, 238, 239, 251, 258, 278, 296, 329, 336, 350, 356, 381, 393, 405, 413, 432, 452, 462, 469, 472, 476, 484, 491, 494, 510, 517, 522, 539, 539, 940, 940, 945, 959, 998, 1009, 1049, 1054, 3330, 3335, 3338, 3340], "ζ = 1/2": [72, 83, 90, 98, 98, 100, 100, 116, 124, 127, 133, 138, 141, 144, 148, 170, 173, 173, 177, 180, 186, 197, 199, 201, 218, 223, 235, 242, 253, 259, 270, 298, 346, 350, 354, 370, 370, 382, 405, 411, 428, 438, 464, 467, 470, 484, 484, 491, 506, 508, 514, 520, 529, 541, 938, 941, 947, 950, 1002, 1010, 1050, 1057, 3330, 3335, 3338, 3340]}, "(0, ζ, 0)": {"ζ = 0": [0, 0, 0, 78, 96, 102, 110, 113, 122, 132, 137, 148, 149, 150, 155, 162, 176, 178, 187, 196, 197, 201, 204, 212, 225, 227, 233, 246, 257, 275, 285, 292, 317, 327, 345, 348, 389, 401, 413, 421, 432, 451, 465, 465, 471, 475, 484, 492, 496, 503, 519, 520, 525, 544, 941, 941, 942, 966, 996, 996, 1049, 1051, 3332, 3333, 3340, 3413], "ζ = 1/4*": [43, 49, 73, 78, 100, 106, 111, 117, 120, 130, 138, 140, 149, 152, 160, 164, 172, 175, 182, 185, 191, 200, 203, 208, 225, 227, 228, 257, 261, 262, 283, 288, 315, 336, 347, 360, 391, 394, 414, 420, 434, 450, 460, 466, 473, 476, 482, 492, 492, 499, 512, 519, 534, 540, 938, 940, 949, 965, 991, 992, 1055, 1056, 3332, 3335, 3346, 3397], "ζ = 1/2": [70, 70, 84, 84, 108, 108, 120, 120, 134, 134, 136, 136, 143, 143, 162, 162, 165, 165, 178, 178, 194, 194, 204, 204, 224, 224, 236, 236, 266, 266, 282, 282, 325, 325, 371, 371, 384, 384, 415, 415, 441, 441, 462, 462, 473, 473, 487, 487, 496, 496, 514, 514, 537, 537, 938, 938, 959, 959, 988, 988, 1060, 1060, 3334, 3334, 3367, 3367]}, "(0, 0, ζ)": {"ζ = 0": [0, 0, 0, 78, 96, 104, 110, 113, 122, 132, 134, 148, 149, 155, 155, 162, 175, 178, 187, 193, 197, 200, 201, 204, 212, 228, 236, 242, 246, 257, 285, 292, 317, 336, 345, 348, 389, 401, 405, 413, 432, 463, 465, 470, 471, 477, 481, 484, 503, 504, 510, 525, 544, 548, 941, 942, 965, 965, 995, 996, 1049, 1051, 3332, 3338, 3340, 3349], "ζ = 1/4*": [26, 28, 56, 73, 80, 108, 110, 116, 123, 135, 137, 148, 153, 154, 157, 164, 170, 177, 179, 189, 194, 197, 202, 208, 213, 230, 234, 237, 248, 255, 284, 290, 323, 340, 352, 352, 380, 393, 402, 411, 441, 458, 467, 469, 475, 479, 481, 484, 501, 508, 509, 523, 543, 546, 941, 942, 964, 964, 995, 996, 1049, 1051, 3332, 3337, 3340, 3346], "ζ = 1/2": [50, 50, 57, 57, 104, 104, 110, 110, 130, 130, 141, 141, 153, 153, 162, 162, 172, 172, 180, 180, 191, 191, 208, 208, 222, 222, 236, 236, 251, 251, 285, 285, 336, 336, 362, 362, 373, 373, 405, 405, 452, 452, 467, 467, 480, 480, 482, 482, 503, 503, 516, 516, 543, 543, 941, 941, 963, 963, 996, 996, 1050, 1050, 3334, 3334, 3342, 3342]}}, "density_of_states": {"bin_width_cm-1": 200, "percent_of_modes": [33, 24, 24, 0, 7, 5, 0, 0, 0, 0, 0, 0, 0, 0, 0, 0, 6, 0]}, "mean_frequency_cm-1": 552, "mean_frequency_by_element_cm-1": {"Cu": 209, "O": 498, "H": 1684, "F": 271}, "debye_temperature_of_the_mean_frequency_K": 1060, "widest_gap_cm-1": 2269, "branch_groups": [{"branches": 32, "range_cm-1": [0, 300], "kinetic_energy_percent": {"F": 50, "Cu": 45}}, {"branches": 22, "range_cm-1": [315, 549], "kinetic_energy_percent": {"O": 44, "F": 37, "Cu": 16}}, {"branches": 4, "range_cm-1": [938, 966], "kinetic_energy_percent": {"H": 91}}, {"branches": 2, "range_cm-1": [987, 1018], "kinetic_energy_percent": {"H": 94}}, {"branches": 2, "range_cm-1": [1044, 1060], "kinetic_energy_percent": {"H": 94}}, {"branches": 4, "range_cm-1": [3329, 3413], "kinetic_energy_percent": {"H": 94}}], "zero_point_energy_meV_per_atom": 102.7, "vibrational_free_energy_meV_per_atom": {"50 K": 103, "100 K": 101, "200 K": 91, "298 K": 74, "600 K": -10, "1000 K": -174}, "vibrational_entropy_J_per_K_mol_atoms": {"50 K": 1.4, "100 K": 5.3, "200 K": 13.2, "298 K": 19.6, "600 K": 33.4, "1000 K": 44.8}, "isochoric_heat_capacity_J_per_K_mol_atoms": {"50 K": 3.2, "100 K": 8.3, "200 K": 14.5, "298 K": 17.7, "600 K": 21.4, "1000 K": 22.9}, "isochoric_specific_heat_at_298_K_J_per_g_K": 0.648, "mean_on_site_force_constant_N_per_m": {"Cu": 233, "O": 417, "H": 244, "F": 103}, "rms_displacement_along_one_axis_at_298_K_Å": {"Cu": 0.089, "O": 0.09, "H": 0.147, "F": 0.117}, "rms_displacement_along_one_axis_at_0_K_Å": {"Cu": 0.043, "O": 0.055, "H": 0.125, "F": 0.066}, "rms_displacement_by_axis_at_298_K_Å": {"Cu": {"a": 0.089, "b": 0.097, "c": 0.08}, "O": {"a": 0.089, "b": 0.092, "c": 0.086}, "H": {"a": 0.157, "b": 0.117, "c": 0.159}, "F": {"a": 0.121, "b": 0.123, "c": 0.1}}}, "structure": {"cell": {"a": 5.537, "b": 4.802, "c": 9.802, "beta": 121.45}, "sites": [["Cu", "2a", 0, 0, 0], ["Cu", "4e", 0.3372, 0.0466, 0.8251], ["O", "4e", 0.3309, 0.1669, 0.0147], ["H", "4e", 0.3349, 0.1366, 0.5451], ["F", "4e", 0.045, 0.2021, 0.1823], ["F", "4e", 0.3275, 0.6362, 0.1501]], "relaxed_in": "r²SCAN", "starting_structure": "a measured one from the Crystallography Open Database"}, "ground_state": {"method": "r²SCAN", "program": "dft", "energy_above_hull_meV_per_atom": 0, "magnetic_order": "ferrimagnetic", "kind_of_order_is_decided_in_this_method": false}, "notes_on_the_results": {"notes": ["The zone's boundary is listed only where a wave doubles the cell. The softest mode there has 59% of its kinetic energy on Cu and 33% on F. F moves furthest.", "The remaining notes are on the crystal's structure and ground state.", "The magnetic order is undecided, since the lowest states are too close to rank with confidence.", "Without a U, the gap in r²SCAN of a compound with moments on an open d shell can be several times too narrow."]}, "run_times": {"this_property": ["r²SCAN single point, 159 runs (spin-polarised): from 22 s (22 atoms, 128 k-points) to 1.7 min (44 atoms, 64 k-points) on 16 vCPUs, summing to 2.4 h.", "PBEsol+U single point, 4 runs (22 atoms, spin-polarised): from 11 s (24 k-points, light settings) to 23 s (48 k-points) on 4 vCPUs (AMD EPYC), summing to 61 s.", "PBEsol+U single point (22 atoms, 168 k-points, spin-polarised): 16 s on 16 vCPUs (AMD EPYC).", "PBEsol+U search for the lowest filling of the orbitals, 2 runs (22 atoms, 12 k-points, spin-polarised, light settings): 9 to 19 s each on 4 vCPUs (AMD EPYC).", "PBEsol+U relaxation (22 atoms, 48 k-points, spin-polarised, 6 steps): 13 s on 16 vCPUs (AMD EPYC).", "PBEsol+U single point with band energies, 2 runs (22 atoms, 168 k-points, spin-polarised): 18 s (bands at 14 k-points) and 24 s (bands at 113 k-points) on 16 vCPUs (AMD EPYC).", "PBEsol+U DFPT permittivity and Born charges with their ground state (22 atoms, 72 k-points, further k-points of its own for the field's response, spin-polarised): 60 s on 16 vCPUs (AMD EPYC).", "phonopy, phonon spectrum and thermal properties from given force constants (22 atoms): 6 s on 4 vCPUs (AMD EPYC).", "phonopy, phonon density of states from given force constants (22 atoms): 4 s on 4 vCPUs (AMD EPYC).", "phonopy, phonon dispersion from given force constants (22 atoms): 2 s on 4 vCPUs (AMD EPYC).", "Together these used 40 vCPU-hours."]}}